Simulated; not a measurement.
{"formula": "NbS4", "space_group": "C2/c", "property": "point defect", "of": {"defect": "P on S's site", "site": ["S", "8f", 0.2474, 0.4407, 0.5558]}, "method": {"name": "HSE06 supercell at one k-point, with the atoms held where r²SCAN+rVV10 left them after a search in PBEsol, and corrected for its size", "program": "VASP 6.6.1, with our DFT code for the band gap and the permittivities, and pydefect 0.10.1 for the correction", "known_error": "Only two deep acceptors' levels were checked, which were 0.06 and 0.13 eV deeper than measured."}, "notes": ["Only the nearest neighbours are listed, so longer bonds may be left out."], "caution": "Some of these results are doubtful; see the notes after them.", "values": {"host_band_gap_eV": 1.61, "stable_charges": [0, -1], "transition_levels": [{"charges": "0/-1", "above_valence_band_eV": 0.71, "below_conduction_band_eV": 0.9}]}, "structure": {"cell": {"a": 13.261, "b": 10.491, "c": 7.012, "beta": 112.78}, "sites": [["Nb", "8f", 0.133, 0.2516, 0.3828], ["S", "8f", 0.0114, 0.1539, 0.019], ["S", "8f", 0.03, 0.3488, 0.0361], ["S", "8f", 0.2265, 0.3099, 0.7564], ["S", "8f", 0.2474, 0.4407, 0.5558]], "relaxed_in": "r²SCAN+rVV10", "starting_structure": "a guess, made by putting other elements into another crystal's structure, and relaxing or resizing it with learned potentials"}, "ground_state": {"method": "r²SCAN+rVV10", "program": "our DFT code", "energy_above_hull_meV_per_atom": 16, "magnetic_order": "none"}, "notes_on_the_results": {"notes": ["Charges from +1 to −1 were calculated, in a supercell of 60 atoms whose images lie 10.5 Å apart. There, at one mean-value k-point, away from Γ, VASP relaxed eleven defect structures with PBEsol, and then, with r²SCAN+rVV10, the best at each charge that the defect held. A relaxation stops, often at its first step in the second functional, once it is predicted to gain under 4 meV more in the first or 8 meV in the second, and that gain is counted. One that runs out of steps may have up to 50 meV left. The size correction (after Kumagai and Oba) uses a static permittivity of 5.1 to 11.8 by axis. Of three sites it is on the one that is lowest at a charge of −1, by 0.08 and 0.09 eV in PBEsol. Its other charges were started only there, and on another site its levels may differ. Of the four sites that S has, only three were calculated.", "VASP then ran HSE06 on three of the defect's structures and on the perfect cell, with the atoms held. Those are the states that were stable in r²SCAN or might become so, and the hybrid hasn't tested any other charge. The valence-band top is the perfect cell's highest level, moved by r²SCAN's step from its k-point to the true top, and the gap of 1.6 eV is HSE06's by our DFT code.", "As the Fermi level rises through the gap, the defect's charge goes from 0 to −1. (0/−1) lies 0.71 eV above the valence-band top and 0.90 eV below the conduction-band bottom. No positive state was found to be stable in the gap (though the crossing (+1/0) lies only 0.20 eV inside the valence band).", "Counting from the valence-band top, the study from r²SCAN+rVV10's energies, in the same gap, has (0/−1) at 0.68 eV.", "At a charge of −1, it has 1 S at 2.11 Å and 2 Nb at 2.52 Å, where S had 1 S at 2.06 Å and 2 Nb at 2.50 Å. At a charge of 0, with one unpaired electron and 73% of the atoms' spin on two Nb, it has 1 S at 2.11 Å and 2 Nb at 2.53 Å, where S had 1 S at 2.06 Å and 2 Nb at 2.50 Å.", "The remaining notes are on the crystal's structure and ground state.", "Learned potentials relaxed some other structures of this formula and put them higher, and DFT didn't calculate them, so one may still be lower.", "At its size, the gap in r²SCAN+rVV10 is typically 20 to 40% too narrow, by our tests, and can be under half the real one."]}, "run_times": {"this_property": ["Our DFT code, r²SCAN single point (20 atoms, 24 k-points): 9 s on 4 vCPUs (AMD EPYC).", "Our DFT code, r²SCAN single point (20 atoms, 96 k-points): 10 s on 16 vCPUs (AMD EPYC).", "Our DFT code, r²SCAN single point with band energies, 2 runs (20 atoms, 24 k-points): 12 s (bands at 68 k-points) and 13 s (bands at 54 k-points) on 16 vCPUs (AMD EPYC).", "Our DFT code, r²SCAN single point with band energies, 2 runs (20 atoms): 16 s (24 k-points, bands at 15 k-points) and 16 s (45 k-points, bands at 4 k-points) on 4 vCPUs (AMD EPYC).", "Our DFT code, HSE06 single point with band energies (20 atoms, 36 k-points, bands at 5 k-points): 2.7 min on 32 vCPUs (AMD EPYC).", "Our DFT code, r²SCAN DFPT Γ-point phonons, permittivity and Born charges with their ground state (20 atoms, 60 k-points, further k-points of its own for the field's response): 2.2 min on 16 vCPUs (AMD EPYC).", "pydefect, finite-size charge corrections, 12 runs: 2 to 3 s each on 4 vCPUs, summing to 29 s.", "Its runs, timed or not, include those on the perfect crystal, and the semilocal search for the defect's structures."]}}